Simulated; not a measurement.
{"formula": "Sr5CaAg2", "space_group": "Immm", "property": "Bader charges", "method": {"name": "r²SCAN, with Bader's analysis of the density", "program": "our DFT code", "known_error": "In our tests on over 100 crystals, our DFT code's and VASP's mean charges of an element differed by 0.01 e in the median, and by about 0.3 e at most, in perchlorates, where our DFT code's match a calculation with all the electrons."}, "notes": ["Sites are numbered by element in the order of the structure's list, and are given only where an element's atoms differ by 0.05 e or more.", "A Bader charge is not an oxidation state: in a salt it's usually smaller, and in an alloy it also counts how the atoms share the space.", "Our own script averages the atoms' charges, and gives any maximum of the density on a bond between two like atoms of a non-metal or metalloid to those atoms.", "Electrons between the atoms, as in an electride, count as an atom's unless the density has a maximum there."], "values": {"mean_charges_e": {"Sr": 1.01, "Ca": -1.08, "Ag": -1.99}, "charges_of_unlike_sites_e": {"Sr1": 0.76, "Sr2": 1.08}, "mean_basin_volumes_Å3": {"Sr": 31.4, "Ca": 76.7, "Ag": 56.1}}, "structure": {"cell": {"a": 4.596, "b": 8.48, "c": 17.752}, "sites": [["Sr", "2a", 0, 0, 0], ["Sr", "8l", 0, 0.2431, 0.3441], ["Ca", "2d", 0.5, 0, 0.5], ["Ag", "4i", 0, 0, 0.1932]], "relaxed_in": "r²SCAN", "starting_structure": "a calculated one from the Alexandria database"}, "ground_state": {"method": "r²SCAN", "program": "our DFT code", "energy_above_hull_meV_per_atom": 60, "magnetic_order": "none"}, "run_times": {"this_property": ["Our DFT code, r²SCAN single point with Bader charges (8 atoms, 288 k-points, spin-polarised): 83 s on 16 vCPUs (AMD EPYC)."]}}